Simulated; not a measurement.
{"formula": "La2Al2GeS8", "space_group": "Cmc2_1", "property": "spin–orbit splittings at the band edges", "method": {"name": "r²SCAN with spin–orbit coupling", "program": "dft", "known_error": "In our tests on 11 semiconductors with no atom heavier than tellurium, r²SCAN's split-off energies were typically 5% under the measured ones (in Carrier and Wei, arXiv:cond-mat/0403409), while its gaps are usually too narrow, and its spin splittings have had only one test against measurement (Sakano et al., arXiv:1205.3005)."}, "notes": ["The bands, and so the gap, were made self-consistent with spin–orbit coupling, with no atom moved.", "Coordinates of k are in the reciprocal axes of the conventional cell.", "The remaining notes are on the crystal's structure and ground state.", "The gap in r²SCAN is typically 20 to 30% too narrow, by our tests."], "values": {"r²SCAN_gap_without_the_coupling_eV": 2.19, "r²SCAN_gap_with_the_coupling_eV": 2.19, "valence_top_at": "near k = (0.02, 0.48, 0.02)", "conduction_bottom_at": "zone-boundary point k = (1, 0, 0)", "valence_spin_splitting_meV": 0, "conduction_spin_splitting_meV": 0, "conduction_spin_splitting_coefficient_α_eV_Å": "under 0.05"}, "structure": {"cell": {"a": 17.71, "b": 5.822, "c": 11.518}, "sites": [["La", "8b", 0.1381, 0.0388, 0], ["Al", "8b", 0.1937, 0.4937, 0.2923], ["Ge", "4a", 0, 0.4215, 0.726], ["S", "4a", 0, 0.2035, 0.5706], ["S", "4a", 0, 0.2334, 0.8921], ["S", "8b", 0.0919, 0.3101, 0.2235], ["S", "8b", 0.1902, 0.1327, 0.7423], ["S", "8b", 0.1916, 0.4642, 0.4835]], "relaxed_in": "r²SCAN", "starting_structure": "a guess, made by putting other elements into another crystal's structure, and relaxing or resizing it with learned potentials"}, "ground_state": {"method": "r²SCAN", "program": "dft", "energy_above_hull_meV_per_atom": 0, "magnetic_order": "none"}, "notes_on_the_results": {"notes": ["Without the coupling, neither edge is a threefold level that lies clear of the other bands, so no split-off energy is given.", "Spins at the valence edge: the band's two branches lie within 1 meV of each other. The edge lies 0.172 Å⁻¹ from the zone-boundary point k = (0.5, 0.5, 0), where time reversal makes them meet, and 1.2 meV higher than the band there. That is more than the splitting, so the edge has been moved by something else, and no linear coefficient describes it.", "Spins at the conduction edge: the band's two branches lie within 1 meV of each other. Near the zone-boundary point k = (1, 0, 0) they have no splitting that is linear in k, or one with a coefficient under 0.05 eV Å. The fit gives about 0.020, which is too small to be resolved here."]}, "run_times": {"this_property": ["r²SCAN+SOC single point with band energies (26 atoms, 16 k-points, with a search for the band edges over many further k-points): 2.9 min on 16 vCPUs (AMD EPYC)."]}}